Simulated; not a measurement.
{"formula": "Y4P2SeS", "space_group": "P2/m", "property": "Bader charges", "method": {"name": "r²SCAN, with Bader's analysis of the density", "program": "our DFT code", "known_error": "In our tests on over 100 crystals, our DFT code's and VASP's mean charges of an element differed by 0.01 e in the median, and by about 0.3 e at most, in perchlorates, where our DFT code's match a calculation with all the electrons."}, "notes": ["A Bader charge is not an oxidation state: in a salt it's usually smaller, and in an alloy it also counts how the atoms share the space.", "Our own script averages the atoms' charges, and gives any maximum of the density on a bond between two like atoms of a non-metal or metalloid to those atoms.", "Electrons between the atoms, as in an electride, count as an atom's unless the density has a maximum there."], "values": {"mean_charges_e": {"Y": 1.8, "P": -2.04, "Se": -1.52, "S": -1.58}, "mean_basin_volumes_Å3": {"Y": 15.3, "P": 30.3, "Se": 31.3, "S": 29.0}}, "structure": {"cell": {"a": 6.926, "b": 3.994, "c": 6.976, "beta": 109.33}, "sites": [["Y", "2m", 0.2599, 0, 0.7667], ["Y", "2n", 0.2494, 0.5, 0.2366], ["P", "1a", 0, 0, 0], ["P", "1e", 0.5, 0.5, 0], ["Se", "1f", 0, 0.5, 0.5], ["S", "1g", 0.5, 0, 0.5]], "relaxed_in": "r²SCAN", "starting_structure": "a calculated one from the Alexandria database"}, "ground_state": {"method": "r²SCAN", "program": "our DFT code", "energy_above_hull_meV_per_atom": 6, "magnetic_order": "none"}, "run_times": {"this_property": ["Our DFT code, r²SCAN single point with Bader charges (8 atoms, 480 k-points): 12 s on 16 vCPUs (AMD EPYC)."]}}